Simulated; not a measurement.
{"formula": "Li2MnBr6", "space_group": "P-31m", "property": "electric field gradients and quadrupole couplings", "method": {"name": "r²SCAN+U+rVV10 (U = 1.7 eV on Mn)", "program": "dft", "known_error": "In our tests on 74 crystals, none a known magnet or with a U, 83 quadrupole couplings lay typically 10% from the measured ones, but small ones can be far off, and in four salts with nearly degenerate d orbitals Fe's Mössbauer splittings were mostly 1.6 to 3 times too large."}, "notes": ["The gradients are for atoms at rest. Vzz is the tensor's principal value of largest size. A coupling is the size of eQVzz/h, for the isotope's tabulated quadrupole moment Q (Stone, IAEA, INDC(NDS)-0833, 2021).", "The gradients are those of the magnetic state, whose order, uneven filling of the orbitals or slight distortion can give a site a gradient or an asymmetry that the structure's symmetry forbids. Where it makes a site's atoms differ, the largest is given. An NQR line leaves out the hyperfine field of that order, which would split it.", "The remaining notes are on the crystal's structure and ground state.", "Another structure of this formula, one from our own calculations in space group R-3, lies 7 meV per atom below the crystal.", "In our tests on five chlorides and bromides, the gap in r²SCAN with a U was up to 1.5 eV too narrow.", "r²SCAN+U+rVV10 can choose the wrong magnetic order, or give one to a crystal that really has none."], "values": {"sites": {"Li": {"Vzz_1e21_V_per_m2": 0.005, "asymmetry": 0.0, "isotope": "7Li", "quadrupole_coupling_size_MHz": 0.0051, "highest_NQR_line_MHz": 0.0025}, "Mn": {"Vzz_1e21_V_per_m2": -0.059, "asymmetry": 0.0, "isotope": "55Mn", "quadrupole_coupling_size_MHz": 0.468, "highest_NQR_line_MHz": 0.14}, "Br": {"Vzz_1e21_V_per_m2": 40.5, "asymmetry": 0.09, "Vzz_axis": "towards a neighbouring Mn", "isotope": "79Br", "quadrupole_coupling_size_MHz": 302, "highest_NQR_line_MHz": 151}}}, "structure": {"cell": {"a": 6.477, "c": 6.21}, "sites": [["Li", "2c", "1/3", "2/3", 0], ["Mn", "1a", 0, 0, 0], ["Br", "6k", 0.3111, 0, 0.2337]], "relaxed_in": "r²SCAN+U+rVV10 (U = 1.7 eV on Mn)", "starting_structure": "a guess, made by putting other elements into another crystal's structure, and relaxing or resizing it with learned potentials"}, "ground_state": {"method": "r²SCAN+U+rVV10", "program": "dft", "energy_above_hull_meV_per_atom": 66, "magnetic_order": "ferromagnetic"}, "notes_on_the_results": {"notes": ["Among the atoms of Br, Vzz lies along 3 different directions.", "By Löwdin's projections, Br's p orbital along the axis of Vzz holds 1.58 electrons, and the two across it 1.93 each on average. These counts move charge from anions to cations, so they compare only between sites with like neighbours, and to about 0.03 electron. In our tests such counts followed large changes of a gradient, but not always those of about 10%."]}, "run_times": {"this_property": ["r²SCAN+U+rVV10 single point with electric field gradients (9 atoms, 288 k-points, spin-polarised): 15 s on 16 vCPUs (Intel Xeon).", "r²SCAN+U+rVV10 single point (9 atoms, 288 k-points, spin-polarised): 25 s on 16 vCPUs (Intel Xeon).", "Together these used 11 vCPU-minutes."]}}